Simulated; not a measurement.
{"formula": "Sc6Co2Rh", "space_group": "Immm", "property": "magnetic ground state among collinear orders", "method": {"name": "r²SCAN", "program": "dft", "known_error": "On metals of V to Ni other than oxides and halides in our tests, it told rightly whether a magnet has a net moment or is an antiferromagnet in 82 of 96, made strong magnets' net moments 14% too large on average, and gave moments to 13 of 22 that have no magnetic order. Its competing phases and elements may have used any of our builds. Put on one zero, their energies agreed within 0.13 meV per atom in nine of ten, but about one magnetic run in fifty ended in another state."}, "notes": ["The moments are spins alone, and a site's is that within a sphere whose radius is about 0.4 of its atom's shortest bond.", "A label such as Sc1 counts that element's sites, in the structure's order.", "r²SCAN puts the magnetic metals Cr, Fe and Co too low in energy beside many of their compounds, so one that has been made can seem unstable, most of all where that element is among its competing phases.", "Plain r²SCAN's moments in the antiferromagnetic metals that we tested were about right where the measured ones are large, but 1 to 2 μB too high where those are about 2 μB or less. Plain r²SCAN also gives moments, small or large, to many metals that have no magnetic order."], "caution": "Some of these results are doubtful; see the notes after them.", "structure": {"cell": {"a": 8.623, "b": 8.91, "c": 8.791}, "sites": [["Sc", "8l", 0, 0.1938, 0.1738], ["Sc", "8m", 0.308, 0, 0.2587], ["Sc", "8n", 0.3204, 0.2604, 0], ["Co", "4e", 0.1535, 0, 0], ["Co", "4i", 0, 0, 0.3803], ["Rh", "2b", 0, 0.5, 0.5], ["Rh", "2d", 0.5, 0, 0.5]], "relaxed_in": "r²SCAN", "starting_structure": "a calculated one from the Alexandria database"}, "values": {"magnetic_order": "antiferromagnetic", "kind_of_order_is_decided_in_this_method": true, "net_moment_μB_per_formula_unit": 0.0, "site_moments_μB": {"Sc1": [0.15, -0.15], "Sc2": [0.06, -0.06], "Sc3": [0.04, -0.04], "Co1": [0.49, -0.49], "Co2": [0.71, -0.71]}, "list_of_orders": [{"order": "the ground state's order (spins opposed in none of the Co1–Co1 pairs at 2.66 Å, all of the Co1–Co2 pairs at 5.46 Å, none of the Co1–Co1 pairs at 5.97 Å and all at 6.47 Å)", "energy_meV_per_magnetic_atom": -9.7}, {"order": "spins opposed in none of the Co1–Co1 pairs at 2.66 Å, half of the Co1–Co2 pairs at 5.46 Å, all of the Co1–Co1 pairs at 5.97 Å and half at 6.47 Å", "energy_meV_per_magnetic_atom": -2.6}, {"order": "parallel spins on Co1 and Co2", "energy_meV_per_magnetic_atom": 0}]}, "ground_state": {"method": "r²SCAN", "program": "dft", "energy_above_hull_meV_per_atom": 41}, "notes_on_the_results": {"notes": ["By their coarse meshes of k-points, the list's energies can be several meV off.", "Spins are parallel out to 3.60 Å, and opposed in all of the Co1–Co2 pairs at 5.47 Å and in none at 5.61 Å. The spins form alternating (010) layers, 4.5 Å apart.", "This is the lowest state found from 19 collinear starts. The list's distances and energies, per Co, are from rougher runs with fewer k-points, on the structure relaxed from parallel spins. With the two compared states relaxed and with the full k-points, this state lies 10.1 meV per Co below the state whose large Co spins are parallel. The list leaves out further states, from +1.7 up."]}}